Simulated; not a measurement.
{"formula": "Li2TeO4", "space_group": "P4_122", "property": "large polarons", "method": {"name": "r²SCAN, by Fröhlich's model and Feynman's solution of it, from the band masses, the Born charges and the vibrations at Γ", "program": "dft", "known_error": "In our tests on six simple semiconductors and halides, the electrons' coupling lay within 20% of the value that follows from measurements in five (listed by Devreese, arXiv:cond-mat/0004497) and was half of it in CuCl (whose measured phonon we took from memory), and holes, edges of d or f bands and compounds of Pb, Bi or Po weren't tested."}, "notes": ["Spin–orbit coupling is left out. Where an edge is made of the levels of Te, other than s levels, it can change that carrier's mass severalfold, and the other values change with the mass.", "Masses are in electron masses, at the polar phonons' energy from each band edge, and α is the Fröhlich coupling. The model leaves out short-range forces, which can trap a carrier whatever its α.", "Here k is in the reciprocal vectors of the cell that is given.", "The remaining notes are on the crystal's structure and ground state.", "The gap in r²SCAN is typically 20 to 30% too narrow, by our tests."], "caution": "Some of these results are doubtful; see the notes after them.", "values": {"electron_frohlich_coupling": 2.2, "electron_polaron_binding_meV": 165, "electron_polaron_mass_m_e": 0.97, "hole_frohlich_coupling": 7.7, "hole_polaron_binding_meV": null, "hole_polaron_mass_m_e": null, "mean_longitudinal_polar_phonon_meV": 73}, "structure": {"cell": {"a": 6.036, "c": 8.305}, "sites": [["Li", "4a", 0, 0.2076, 0], ["Li", "4c", 0.2455, 0.2455, 0.375], ["Te", "4b", 0.5, 0.2299, 0], ["O", "8d", 0.0309, 0.2683, 0.7446], ["O", "8d", 0.2751, 0.4808, 0.9841]], "relaxed_in": "r²SCAN", "starting_structure": "a calculated one from the Materials Project"}, "ground_state": {"method": "r²SCAN", "program": "dft", "energy_above_hull_meV_per_atom": 0, "magnetic_order": "none"}, "notes_on_the_results": {"notes": ["ε∞ is 3.16 and ε₀ is 8.64, and 1/ε∞ − 1/ε₀, as a mean over directions, is 0.199. The longitudinal polar modes that screen most lie between 44 and 101 meV.", "Electrons, at Γ: the conductivity mass is 0.63, and α uses ⟨√m⟩² = 0.63. Summed over the polar modes, α is 2.20, and with a mean phonon of 73 meV the length √(ħ/2mω) is 9.1 Å. The polaron is bound by 165 meV, and its mass is 0.97.", "Holes, at a point near k = (0, 0, 0.33): the conductivity mass is 6.8, and α uses ⟨√m⟩² = 7.5, over 2 bands. Summed over the polar modes, α is 7.70, and with a mean phonon of 72 meV the length √(ħ/2mω) is 2.7 Å. The polaron is bound by 666 meV, and its mass is 550. With the band's anisotropy, the coupling is taken to add to the polaron's mass as α = 9.42 would in a round band. The bands' mixing, which is left out, would make the polaron heavier. By direction and band, the masses run from about 3.1 to 40 or more, so one mass stands for them only roughly. The polaron's binding and mass count as no value, since so strongly coupled a carrier may well trap itself and hop, which a large polaron's model doesn't describe."]}, "run_times": {"this_property": ["r²SCAN DFPT Γ-point phonons, permittivity and Born charges with their ground state (28 atoms, 36 k-points, further k-points of its own for the field's response): 6 s on one H100 GPU.", "r²SCAN single point with band energies, 2 runs (28 atoms, 36 k-points, bands at 49 k-points): 29 to 31 s each on 16 vCPUs (Intel Xeon).", "Together these used 16 vCPU-minutes and 6 s of an H100."]}}